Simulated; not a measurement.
{"formula": "CaGdNi2Zn", "space_group": "Imm2", "property": "Bader charges", "method": {"name": "r²SCAN, with Bader's analysis of the density", "program": "our DFT code", "known_error": "In our tests on over 100 crystals, our DFT code's and VASP's mean charges of an element differed by 0.01 e in the median, and by about 0.3 e at most, in perchlorates, where our DFT code's match a calculation with all the electrons."}, "notes": ["A Bader charge is not an oxidation state: in a salt it's usually smaller, and in an alloy it also counts how the atoms share the space.", "Our own script averages the atoms' charges, and gives any maximum of the density on a bond between two like atoms of a non-metal or metalloid to those atoms.", "Electrons between the atoms, as in an electride, count as an atom's unless the density has a maximum there.", "The remaining notes are on the crystal's structure and ground state.", "r²SCAN can choose the wrong magnetic order in a metal."], "structure": {"cell": {"a": 4.114, "b": 5.377, "c": 8.425}, "sites": [["Ca", "2a", 0, 0, 0], ["Gd", "2a", 0, 0, 0.3982], ["Ni", "4d", 0, 0.2623, 0.7026], ["Zn", "2b", 0, 0.5, 0.1972]], "relaxed_in": "r²SCAN", "starting_structure": "a calculated one from the Open Quantum Materials Database"}, "values": {"mean_charges_e": {"Ca": 1.27, "Gd": 1.28, "Ni": -1.02, "Zn": -0.51}, "mean_basin_volumes_Å3": {"Ca": 13.5, "Gd": 19.8, "Ni": 20.1, "Zn": 19.7}}, "ground_state": {"method": "r²SCAN", "program": "our DFT code", "energy_above_hull_meV_per_atom": 31, "magnetic_order": "antiferromagnetic"}, "run_times": {"this_property": ["Our DFT code, r²SCAN single point with Bader charges (20 atoms, 288 k-points, spin-polarised): 4.4 min on 16 vCPUs (Intel Xeon)."]}}